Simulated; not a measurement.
{"formula": "La4PTe3", "space_group": "R-3m", "property": "relaxed structure and formation energy", "method": {"name": "r²SCAN+rVV10", "program": "dft"}, "notes": ["A learned potential took the relaxation's first steps, and DFT finished it. No distortion of lower symmetry was looked for, except any that an order of spins or orbitals brings, so the crystal may be unstable against one.", "The values with spin–orbit coupling rest on a further run, with no atom moved. All the others leave it out.", "The hull is built from a list of measured and predicted phases of these elements, in the same method. Most of those were relaxed by a learned potential and then loosely by DFT, which in a few left the potential's cell as it was.", "The states at the Fermi level are averaged over about 0.1 eV.", "A label such as La1 counts that element's sites, in the structure's order.", "The formation energy is relative to double hcp La, black P (measured enthalpies usually start from red P or else from white P, which lies higher) and trigonal Te."], "values": {"formation_energy_eV_per_atom": -1.871, "energy_above_hull_meV_per_atom": 11, "cohesive_energy_eV_per_atom": 5.37, "band_gap_eV": 0.0, "states_at_fermi_level_per_eV_per_atom": 0.5, "unenhanced_sommerfeld_coefficient_mJ_per_K2_per_mol_of_atoms": 1.17, "density_g_per_cm3": 6.27, "volume_Å3_per_atom": 32.1, "magnetic_order": "none", "formation_energy_with_spin_orbit_eV_per_atom": -1.866, "band_gap_with_spin_orbit_eV": 0.0, "states_at_fermi_level_with_spin_orbit_per_eV_per_atom": 0.5, "dimensions_of_bonding": 3, "is_polar": false, "nearest_neighbours_Å": {"La–P": 3.0, "La–Te": 3.19}, "neighbours": {"La1": "6 Te (3 at 3.19 and 3 at 3.24 Å) [LaTe₆ octahedron, angles 86 to 93°]", "La2": "3 P at 3.00 Å and 3 Te at 3.30 Å [LaP₃Te₃ octahedron, angles 84 to 95°]", "P": "6 La at 3.00 Å", "Te1": "6 La at 3.19 Å", "Te2": "6 La (3 at 3.24 and 3 at 3.30 Å)"}, "lowest_mixture_of_other_formulas": [{"formula": "La6PTe5", "space_group": "C2/m", "share_of_atoms": 0.75, "formation_energy_eV_per_atom": -1.871, "structure_is_from": "Alexandria"}, {"formula": "La2PTe", "space_group": "R-3m", "share_of_atoms": 0.25, "formation_energy_eV_per_atom": -1.913, "structure_is_from": "Alexandria"}], "energy_above_that_mixture_meV_per_atom": 11}, "structure": {"cell": {"a": 4.431, "c": 45.31}, "sites": [["La", "6c", 0, 0, 0.1245], ["La", "6c", 0, 0, 0.3679], ["P", "3a", 0, 0, 0], ["Te", "3b", 0, 0, 0.5], ["Te", "6c", 0, 0, 0.2528]], "relaxed_in": "r²SCAN+rVV10", "before_relaxation": {"source": "a calculated one from the Alexandria database", "space_group": "R-3m", "cell": {"a": 4.446, "c": 45.314}, "sites": [["La", "6c", 0, 0, 0.1243], ["La", "6c", 0, 0, 0.3677], ["P", "3a", 0, 0, 0], ["Te", "3b", 0, 0, 0.5], ["Te", "6c", 0, 0, 0.2529]]}}, "notes_on_the_results": {"notes": ["Through its 6 Te, La1 shares edges with 12 La, and corners with 6 La (La–Te–La 179 to 180°). Through its 3 P and 3 Te, La2 shares edges with 12 La, and corners with 6 La (La–P/Te–La 179 to 180°).", "Another structure of this formula, one from Alexandria in space group Cmmm, lies 4 meV per atom below the crystal, which counts as a tie, and has nearly the same volume.", "No lower state came from starting with parallel or opposed spins."], "on_the_method": {"known_error": "On compounds with a large volume per atom in our tests, it missed measured formation enthalpies by 0.06 eV per atom and volumes by 1.7% on average. Its competing phases and elements may have used any of our builds. Put on one zero, their energies agreed within 0.13 meV per atom in nine of ten, but about one magnetic run in fifty ended in another state."}}, "run_times": {"relaxation_and_ground_state": ["The learned potential PET-MAD, first guess at the structure, which DFT may not use (8 atoms): 14 s on 4 vCPUs (AMD EPYC).", "r²SCAN+rVV10 single point, 7 runs (8 atoms): from 12 s (128 k-points, light settings) to 40 s (432 k-points) on 4 vCPUs (Intel Xeon), summing to 3.0 min.", "r²SCAN+rVV10 single point, 3 runs (16 atoms, 64 k-points, spin-polarised, light settings): 7 to 13 s each on 16 vCPUs (AMD EPYC), summing to 28 s.", "r²SCAN+rVV10 relaxation (8 atoms, 169 k-points, 4 steps): 5 s on 16 vCPUs (AMD EPYC).", "r²SCAN+rVV10 single point with band energies (8 atoms, 196 k-points, bands at 111 k-points): 13 s on 16 vCPUs (AMD EPYC).", "r²SCAN+rVV10 single point with density of states (8 atoms, 100 k-points, 800-point k-mesh for the density of states): 8 s on 16 vCPUs (AMD EPYC).", "r²SCAN+rVV10+SOC single point with density of states (8 atoms, 100 k-points, 800-point k-mesh for the density of states): 24 s on 16 vCPUs (AMD EPYC).", "Together these used 34 vCPU-minutes."]}}